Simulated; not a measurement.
{"material": "monolayer ZrS₃ on HfN(100)", "family": "contacts to monolayer semiconductors", "design": {"channel": "ZrS3", "contact": "HfN", "face": null}, "system": "monolayer ZrS₃ on HfN(100)", "channel": "ZrS₃", "contact": "HfN", "contact_structure": "rock salt", "contact_face": "(100)", "method": "One unstrained sheet on a slab of the contact, relaxed in r²SCAN+rVV10 by our DFT code, with 0.1 eV of Gaussian smearing, from a structure that the learned potential PET-MAD had chosen and relaxed. The free sheet's HSE06 band edges, with spin–orbit shifts from r²SCAN in VASP, are placed by the electrostatic potential at the sheet's innermost atoms. The values are the cells' weighted mean.", "check_against_measurements": {"summary": "Against published spectra of 18 monolayers on clean conductors (such as those of Bruix et al.), hole barriers were 0.20 eV off (root mean square, and 0.64 at worst), and the change from one channel to another 0.13 eV off, while three monolayer transistors' electron barriers (Xing et al. and Liu et al.) were 0.16 to 0.63 eV under the calculated ones. The change from one contact to another is much less sure: in those spectra it was 0.23 eV off, no better than predicting no change (0.20), and in devices, mostly of thicker flakes that were calculated as one sheet, it was 0.34 eV off against 0.42, a gain that rests on one laboratory's series, with only 5 of 14 large calculated changes measured at half their size or more. One more measured contact gave no result, as its relaxation didn't settle. A later comparison, with one spectrum each of MoSSe, WSSe, PtTe₂, phosphorene, arsenene and PbI₂ (such as that of Sakano et al.), was worse: their hole barriers were 0.38 eV off (0.73 for phosphorene), and a change of channel 0.41 eV, against 0.73 for predicting none. Beyond those, only the dichalcogenides of Mo and W, PtSe₂, InSe and GaSe were compared. The other properties, the metallic compounds and most of the other contacts weren't.", "properties": {"electron barrier": {"bar": "missed, with an error of 0.23 eV in a change of contact in spectra, against 0.20 for predicting no change, though it met the bar in devices and, over all the spectra, for a change of channel", "least_change_taken_as_resolved": "0.45 eV"}, "hole barrier": {"bar": "missed, with an error of 0.23 eV in a change of contact in spectra, against 0.20 for predicting no change, though it met the bar in devices and, over all the spectra, for a change of channel", "least_change_taken_as_resolved": "0.45 eV"}}, "failed": {"a barrier's change between two contacts, against spectra": "an error in a change of 0.23 eV, against a bar of 0.40 and 0.20 for predicting no change, though it beat that against devices"}}, "limits": "This is an ideal, clean and static contact to an undoped sheet, unlike a metal that is evaporated straight onto one. The free sheet's edges are moved rigidly, which leaves out the contact's screening of the gap and the mixing of their states. Barriers read from transistors can be far lower. Only pure Fe, Co and Ni have spin, and no charge density wave is looked for, though a contact's free top layer can relax into one. The sheet can shift one thin slab's work function by up to about 0.3 eV.", "caution": "Some of these results are doubtful; see the notes after them.", "definitions": "The electron barrier is the sheet's conduction edge less the Fermi level, and the hole barrier the Fermi level less its valence edge. The spacing is between the two facing planes of atoms. The work of separation parts the two without letting either relax.", "free_sheet": {"structure": "ZrSe₃ type", "lattice_A": [3.635, 5.155], "ionisation_energy_eV": 6.634, "electron_affinity_eV": 4.61}, "values": {"electron_barrier_eV": 0.074, "hole_barrier_eV": 1.95, "work_function_of_slab_underside_eV": 2.309, "vacuum_level_change_on_adding_sheet_eV": 2.486, "rigid_work_of_separation_J_per_m2": 4.634, "spacing_between_outer_planes_A": 2.515}, "cells": [{"contact_thickness": "4 planes", "contact_strains": [0.0304, -0.0268], "area_A2": 112.42, "weight": 0.5, "values": {"electron_barrier_eV": 0.052, "hole_barrier_eV": 1.972, "work_function_of_slab_underside_eV": 2.3, "vacuum_level_change_on_adding_sheet_eV": 2.48, "rigid_work_of_separation_J_per_m2": 4.701, "spacing_between_outer_planes_A": 2.517}, "largest_force_eV_per_A": 0.024, "structure_from_learned_potential": {"cell_A": [[-7.269, 0.0, 0.0], [-3.635, -15.464, 0.0], [0.0, 0.0, 29.53]], "symbols": ["Zr", "Zr", "S", "S", "S", "S", "S", "S", "Zr", "Zr", "S", "S", "S", "S", "S", "S", "Zr", "Zr", "S", "S", "S", "S", "S", "S", "Zr", "Zr", "S", "S", "S", "S", "S", "S", "Zr", "Zr", "S", "S", "S", "S", "S", "S", "Zr", "Zr", "S", "S", "S", "S", "S", "S", "Hf", "Hf", "Hf", "Hf", "Hf", "Hf", "Hf", "Hf", "Hf", "Hf", "Hf", "N", "N", "N", "N", "N", "N", "N", "N", "N", "N", "N", "Hf", "Hf", "Hf", "Hf", "Hf", "Hf", "Hf", "Hf", "Hf", "Hf", "Hf", "N", "N", "N", "N", "N", "N", "N", "N", "N", "N", "N", "Hf", "Hf", "Hf", "Hf", "Hf", "Hf", "Hf", "Hf", "Hf", "Hf", "Hf", "N", "N", "N", "N", "N", "N", "N", "N", "N", "N", "N", "Hf", "Hf", "Hf", "Hf", "Hf", "Hf", "Hf", "Hf", "Hf", "Hf", "Hf", "N", "N", "N", "N", "N", "N", "N", "N", "N", "N", "N"], "positions_A": [[-14.277, -21.836, 20.955], [-12.31, -19.263, 18.179], [-14.57, -20.829, 16.397], [-12.466, -20.807, 22.53], [-13.488, -18.191, 16.236], [-12.385, -17.668, 22.364], [-14.193, -19.272, 19.905], [-12.386, -16.705, 18.928], [-14.214, -16.653, 20.792], [-12.467, -14.114, 17.983], [-14.36, -15.237, 16.351], [-12.394, -15.591, 22.34], [-15.848, -12.551, 16.106], [-12.483, -12.532, 22.354], [-14.308, -14.084, 19.779], [-12.469, -11.434, 19.002], [-10.652, -21.832, 20.964], [-8.775, -19.374, 18.096], [-10.809, -20.642, 16.674], [-8.825, -20.798, 22.507], [-10.055, -18.123, 16.402], [-8.751, -17.655, 22.384], [-10.526, -19.257, 19.977], [-8.739, -16.741, 18.923], [-10.567, -16.647, 20.796], [-8.881, -14.151, 17.956], [-10.706, -15.226, 16.492], [-8.76, -15.584, 22.332], [-12.267, -12.487, 16.243], [-8.843, -12.528, 22.367], [-10.643, -14.072, 19.807], [-8.851, -11.456, 18.942], [-10.652, -11.464, 20.823], [-8.783, -8.803, 18.035], [-10.356, -9.955, 16.348], [-8.837, -10.455, 22.395], [-10.771, -7.494, 16.536], [-8.834, -7.422, 22.507], [-10.616, -8.898, 19.887], [-8.855, -6.324, 19.093], [-7.029, -11.477, 20.808], [-5.202, -8.839, 18.081], [-6.822, -9.952, 16.486], [-5.217, -10.459, 22.398], [-7.206, -7.316, 16.564], [-5.199, -7.409, 22.512], [-7.004, -8.889, 19.909], [-5.205, -6.374, 19.092], [-5.975, -2.822, 13.949], [-2.984, -1.358, 14.185], [0.024, 0.016, 13.976], [-7.582, -7.02, 13.913], [-4.594, -5.612, 13.904], [-1.698, -4.196, 14.182], [-9.292, -11.258, 14.112], [-6.317, -9.859, 13.96], [-3.303, -8.458, 14.126], [-7.908, -14.029, 14.183], [-4.962, -12.656, 13.917], [-5.734, -14.759, 13.759], [-10.111, -13.375, 13.727], [-7.085, -11.918, 13.715], [-3.847, -3.519, 13.742], [-0.837, -2.081, 13.767], [-5.119, -0.702, 13.803], [-5.432, -7.737, 13.818], [-2.436, -6.328, 13.79], [-6.76, -4.916, 13.78], [-4.175, -10.557, 13.737], [-8.44, -9.137, 13.792], [-0.826, -2.109, 11.587], [-5.122, -0.703, 11.587], [-5.782, -14.762, 11.587], [-2.478, -6.326, 11.587], [-6.774, -4.92, 11.587], [-3.8, -3.515, 11.587], [-4.13, -10.544, 11.587], [-8.426, -9.138, 11.587], [-5.452, -7.732, 11.587], [-10.078, -13.356, 11.587], [-7.104, -11.95, 11.587], [-7.93, -14.058, 11.703], [-4.956, -12.653, 11.703], [-9.252, -11.247, 11.703], [-5.948, -2.812, 11.703], [-2.974, -1.406, 11.703], [0.0, 0.0, 11.703], [-7.6, -7.029, 11.703], [-4.626, -5.623, 11.703], [-1.652, -4.218, 11.703], [-6.278, -9.841, 11.703], [-3.304, -8.435, 11.703], [-2.974, -1.406, 9.359], [0.0, 0.0, 9.359], [-7.93, -14.058, 9.359], [-4.626, -5.623, 9.359], [-1.652, -4.218, 9.359], [-5.948, -2.812, 9.359], [-6.278, -9.841, 9.359], [-3.304, -8.435, 9.359], [-7.6, -7.029, 9.359], [-4.956, -12.653, 9.359], [-9.252, -11.247, 9.359], [-10.078, -13.356, 9.306], [-7.104, -11.95, 9.306], [-4.13, -10.544, 9.306], [-0.826, -2.109, 9.306], [-5.122, -0.703, 9.306], [-5.782, -14.762, 9.306], [-2.478, -6.326, 9.306], [-6.774, -4.92, 9.306], [-3.8, -3.515, 9.306], [-8.426, -9.138, 9.306], [-5.452, -7.732, 9.306], [-5.122, -0.703, 7.186], [-5.782, -14.762, 7.186], [-10.078, -13.356, 7.186], [-6.774, -4.92, 7.186], [-3.8, -3.515, 7.186], [-0.826, -2.109, 7.186], [-8.426, -9.138, 7.186], [-5.452, -7.732, 7.186], [-2.478, -6.326, 7.186], [-7.104, -11.95, 7.186], [-4.13, -10.544, 7.186], [-4.956, -12.653, 7.0], [-9.252, -11.247, 7.0], [-6.278, -9.841, 7.0], [-2.974, -1.406, 7.0], [-3.635, -15.464, 7.0], [-7.93, -14.058, 7.0], [-4.626, -5.623, 7.0], [-1.652, -4.218, 7.0], [-5.948, -2.812, 7.0], [-3.304, -8.435, 7.0], [-7.6, -7.029, 7.0]]}, "structure_after_dft": {"cell_A": [[-7.269, 0.0, 0.0], [-3.635, -15.464, 0.0], [0.0, 0.0, 29.53]], "symbols": ["Zr", "Zr", "S", "S", "S", "S", "S", "S", "Zr", "Zr", "S", "S", "S", "S", "S", "S", "Zr", "Zr", "S", "S", "S", "S", "S", "S", "Zr", "Zr", "S", "S", "S", "S", "S", "S", "Zr", "Zr", "S", "S", "S", "S", "S", "S", "Zr", "Zr", "S", "S", "S", "S", "S", "S", "Hf", "Hf", "Hf", "Hf", "Hf", "Hf", "Hf", "Hf", "Hf", "Hf", "Hf", "N", "N", "N", "N", "N", "N", "N", "N", "N", "N", "N", "Hf", "Hf", "Hf", "Hf", "Hf", "Hf", "Hf", "Hf", "Hf", "Hf", "Hf", "N", "N", "N", "N", "N", "N", "N", "N", "N", "N", "N", "Hf", "Hf", "Hf", "Hf", "Hf", "Hf", "Hf", "Hf", "Hf", "Hf", "Hf", "N", "N", "N", "N", "N", "N", "N", "N", "N", "N", "N", "Hf", "Hf", "Hf", "Hf", "Hf", "Hf", "Hf", "Hf", "Hf", "Hf", "Hf", "N", "N", "N", "N", "N", "N", "N", "N", "N", "N", "N"], "positions_A": [[-14.65, -22.001, 20.995], [-12.94, -19.454, 18.214], [-14.866, -20.773, 16.577], [-12.839, -20.961, 22.556], [-12.942, -18.17, 16.133], [-12.831, -17.8, 22.428], [-14.726, -19.427, 20.03], [-12.833, -16.875, 18.979], [-14.648, -16.798, 20.836], [-12.758, -14.203, 17.954], [-14.544, -15.375, 16.398], [-12.828, -15.729, 22.39], [-15.925, -12.614, 16.137], [-12.784, -12.71, 22.353], [-14.6, -14.226, 19.8], [-12.776, -11.564, 18.993], [-11.018, -21.994, 20.987], [-9.319, -19.508, 18.21], [-11.248, -20.691, 16.678], [-9.208, -20.962, 22.552], [-9.21, -18.119, 16.289], [-9.199, -17.799, 22.433], [-11.098, -19.406, 20.039], [-9.187, -16.864, 19.026], [-11.008, -16.792, 20.835], [-9.142, -14.23, 17.928], [-10.921, -15.403, 16.539], [-9.194, -15.73, 22.402], [-12.359, -12.532, 16.284], [-9.142, -12.704, 22.365], [-10.951, -14.222, 19.808], [-9.156, -11.595, 18.941], [-10.955, -11.647, 20.802], [-9.041, -8.89, 18.06], [-10.572, -9.974, 16.365], [-9.127, -10.634, 22.382], [-10.942, -7.459, 16.603], [-9.195, -7.574, 22.551], [-10.898, -9.055, 19.936], [-9.214, -6.49, 19.138], [-7.325, -11.647, 20.791], [-5.393, -8.924, 18.059], [-7.069, -9.96, 16.48], [-5.5, -10.642, 22.4], [-7.35, -7.469, 16.591], [-5.568, -7.574, 22.549], [-7.26, -9.048, 19.93], [-5.567, -6.522, 19.13], [-5.931, -2.809, 13.926], [-2.991, -1.39, 14.179], [0.009, 0.005, 13.995], [-7.599, -7.019, 13.939], [-4.583, -5.603, 13.934], [-1.627, -4.189, 14.121], [-9.295, -11.266, 14.091], [-6.314, -9.868, 13.961], [-3.332, -8.464, 14.158], [-7.919, -14.05, 14.211], [-4.968, -12.663, 13.924], [-5.773, -14.783, 13.776], [-10.122, -13.38, 13.741], [-7.108, -11.928, 13.738], [-3.783, -3.528, 13.743], [-0.767, -2.075, 13.737], [-5.121, -0.681, 13.782], [-5.451, -7.741, 13.825], [-2.444, -6.317, 13.834], [-6.74, -4.92, 13.784], [-4.183, -10.563, 13.742], [-8.468, -9.134, 13.797], [-0.826, -2.109, 11.593], [-5.122, -0.703, 11.593], [-5.782, -14.762, 11.593], [-2.478, -6.326, 11.593], [-6.774, -4.92, 11.593], [-3.8, -3.515, 11.593], [-4.13, -10.544, 11.593], [-8.426, -9.138, 11.593], [-5.452, -7.732, 11.593], [-10.078, -13.356, 11.593], [-7.104, -11.95, 11.593], [-7.93, -14.058, 11.736], [-4.956, -12.653, 11.736], [-9.252, -11.247, 11.736], [-5.948, -2.812, 11.736], [-2.974, -1.406, 11.736], [0.0, 0.0, 11.736], [-7.6, -7.029, 11.736], [-4.626, -5.623, 11.736], [-1.652, -4.218, 11.736], [-6.278, -9.841, 11.736], [-3.304, -8.435, 11.736], [-2.974, -1.406, 9.411], [0.0, 0.0, 9.411], [-7.93, -14.058, 9.411], [-4.626, -5.623, 9.411], [-1.652, -4.218, 9.411], [-5.948, -2.812, 9.411], [-6.278, -9.841, 9.411], [-3.304, -8.435, 9.411], [-7.6, -7.029, 9.411], [-4.956, -12.653, 9.411], [-9.252, -11.247, 9.411], [-10.078, -13.356, 9.325], [-7.104, -11.95, 9.325], [-4.13, -10.544, 9.325], [-0.826, -2.109, 9.325], [-5.122, -0.703, 9.325], [-5.782, -14.762, 9.325], [-2.478, -6.326, 9.325], [-6.774, -4.92, 9.325], [-3.8, -3.515, 9.325], [-8.426, -9.138, 9.325], [-5.452, -7.732, 9.325], [-5.122, -0.703, 7.231], [-5.782, -14.762, 7.231], [-10.078, -13.356, 7.231], [-6.774, -4.92, 7.231], [-3.8, -3.515, 7.231], [-0.826, -2.109, 7.231], [-8.426, -9.138, 7.231], [-5.452, -7.732, 7.231], [-2.478, -6.326, 7.231], [-7.104, -11.95, 7.231], [-4.13, -10.544, 7.231], [-4.956, -12.653, 7.056], [-9.252, -11.247, 7.056], [-6.278, -9.841, 7.056], [-2.974, -1.406, 7.056], [-3.635, -15.464, 7.056], [-7.93, -14.058, 7.056], [-4.626, -5.623, 7.056], [-1.652, -4.218, 7.056], [-5.948, -2.812, 7.056], [-3.304, -8.435, 7.056], [-7.6, -7.029, 7.056]]}}, {"contact_thickness": "5 planes", "contact_strains": [0.0304, -0.0268], "area_A2": 112.42, "weight": 0.5, "values": {"electron_barrier_eV": 0.097, "hole_barrier_eV": 1.927, "work_function_of_slab_underside_eV": 2.319, "vacuum_level_change_on_adding_sheet_eV": 2.491, "rigid_work_of_separation_J_per_m2": 4.568, "spacing_between_outer_planes_A": 2.514}, "largest_force_eV_per_A": 0.025, "structure_from_learned_potential": {"cell_A": [[-7.269, 0.0, 0.0], [-3.635, -15.464, 0.0], [0.0, 0.0, 31.884]], "symbols": ["Zr", "Zr", "S", "S", "S", "S", "S", "S", "Zr", "Zr", "S", "S", "S", "S", "S", "S", "Zr", "Zr", "S", "S", "S", "S", "S", "S", "Zr", "Zr", "S", "S", "S", "S", "S", "S", "Zr", "Zr", "S", "S", "S", "S", "S", "S", "Zr", "Zr", "S", "S", "S", "S", "S", "S", "Hf", "Hf", "Hf", "Hf", "Hf", "Hf", "Hf", "Hf", "Hf", "Hf", "Hf", "N", "N", "N", "N", "N", "N", "N", "N", "N", "N", "N", "Hf", "Hf", "Hf", "Hf", "Hf", "Hf", "Hf", "Hf", "Hf", "Hf", "Hf", "N", "N", "N", "N", "N", "N", "N", "N", "N", "N", "N", "Hf", "Hf", "Hf", "Hf", "Hf", "Hf", "Hf", "Hf", "Hf", "Hf", "Hf", "N", "N", "N", "N", "N", "N", "N", "N", "N", "N", "N", "Hf", "Hf", "Hf", "Hf", "Hf", "Hf", "Hf", "Hf", "Hf", "Hf", "Hf", "N", "N", "N", "N", "N", "N", "N", "N", "N", "N", "N", "Hf", "Hf", "Hf", "Hf", "Hf", "Hf", "Hf", "Hf", "Hf", "Hf", "Hf", "N", "N", "N", "N", "N", "N", "N", "N", "N", "N", "N"], "positions_A": [[-13.259, -11.083, 23.193], [-11.595, -8.593, 20.263], [-13.422, -9.684, 18.793], [-11.438, -10.026, 24.732], [-15.05, -6.942, 18.522], [-11.543, -7.001, 24.688], [-13.359, -8.539, 22.119], [-11.558, -5.925, 21.253], [-13.355, -5.951, 23.14], [-11.513, -3.26, 20.387], [-13.029, -4.348, 18.637], [-11.536, -4.929, 24.696], [-13.563, -1.894, 18.854], [-11.606, -1.884, 24.884], [-13.339, -3.376, 22.224], [-11.616, -0.811, 21.456], [-9.636, -11.086, 23.175], [-7.916, -8.566, 20.278], [-9.801, -9.698, 18.644], [-7.814, -10.03, 24.723], [-11.285, -6.973, 18.407], [-7.917, -7.023, 24.656], [-9.748, -8.547, 22.088], [-7.898, -5.901, 21.295], [-9.732, -5.961, 23.119], [-7.888, -3.313, 20.418], [-9.522, -4.28, 18.745], [-7.919, -4.952, 24.717], [-10.032, -1.819, 18.79], [-7.964, -1.902, 24.862], [-9.714, -3.372, 22.226], [-7.993, -0.849, 21.416], [-9.786, -0.866, 23.325], [-7.928, 1.647, 20.51], [-10.386, 0.374, 18.827], [-7.965, 0.176, 24.857], [-8.628, 2.95, 18.612], [-7.795, 3.366, 24.773], [-9.656, 1.73, 22.36], [-7.81, 4.271, 21.315], [-6.144, -0.866, 23.316], [-4.249, 1.736, 20.644], [-6.738, 0.194, 18.681], [-4.339, 0.197, 24.856], [-4.991, 2.849, 18.556], [-4.172, 3.359, 24.758], [-6.097, 1.716, 22.32], [-4.173, 4.29, 21.323], [-5.97, -2.827, 16.434], [-2.958, -1.415, 16.19], [0.024, 0.023, 16.163], [-7.609, -7.021, 16.198], [-4.674, -5.633, 16.434], [-1.692, -4.225, 16.21], [-9.266, -11.255, 16.544], [-6.27, -9.826, 16.264], [-3.275, -8.42, 16.503], [-7.881, -14.063, 16.617], [-4.95, -12.65, 16.226], [-5.763, -14.755, 16.048], [-10.091, -13.347, 16.045], [-7.094, -11.945, 16.055], [-3.844, -3.528, 16.067], [-0.807, -2.098, 16.117], [-5.077, -0.696, 16.098], [-5.5, -7.753, 16.007], [-2.484, -6.291, 16.003], [-6.817, -4.931, 16.023], [-4.127, -10.533, 16.055], [-8.39, -9.16, 16.045], [-0.826, -2.109, 13.878], [-5.122, -0.703, 13.878], [-5.782, -14.762, 13.878], [-2.478, -6.326, 13.878], [-6.774, -4.92, 13.878], [-3.8, -3.515, 13.878], [-4.13, -10.544, 13.878], [-8.426, -9.138, 13.878], [-5.452, -7.732, 13.878], [-10.078, -13.356, 13.878], [-7.104, -11.95, 13.878], [-7.93, -14.058, 13.933], [-4.956, -12.653, 13.933], [-9.252, -11.247, 13.933], [-5.948, -2.812, 13.933], [-2.974, -1.406, 13.933], [0.0, 0.0, 13.933], [-7.6, -7.029, 13.933], [-4.626, -5.623, 13.933], [-1.652, -4.218, 13.933], [-6.278, -9.841, 13.933], [-3.304, -8.435, 13.933], [-2.974, -1.406, 11.587], [0.0, 0.0, 11.587], [-7.93, -14.058, 11.587], [-4.626, -5.623, 11.587], [-1.652, -4.218, 11.587], [-5.948, -2.812, 11.587], [-6.278, -9.841, 11.587], [-3.304, -8.435, 11.587], [-7.6, -7.029, 11.587], [-4.956, -12.653, 11.587], [-9.252, -11.247, 11.587], [-10.078, -13.356, 11.63], [-7.104, -11.95, 11.63], [-4.13, -10.544, 11.63], [-0.826, -2.109, 11.63], [-5.122, -0.703, 11.63], [-5.782, -14.762, 11.63], [-2.478, -6.326, 11.63], [-6.774, -4.92, 11.63], [-3.8, -3.515, 11.63], [-8.426, -9.138, 11.63], [-5.452, -7.732, 11.63], [-5.122, -0.703, 9.367], [-5.782, -14.762, 9.367], [-10.078, -13.356, 9.367], [-6.774, -4.92, 9.367], [-3.8, -3.515, 9.367], [-0.826, -2.109, 9.367], [-8.426, -9.138, 9.367], [-5.452, -7.732, 9.367], [-2.478, -6.326, 9.367], [-7.104, -11.95, 9.367], [-4.13, -10.544, 9.367], [-4.956, -12.653, 9.32], [-9.252, -11.247, 9.32], [-6.278, -9.841, 9.32], [-2.974, -1.406, 9.32], [-3.635, -15.464, 9.32], [-7.93, -14.058, 9.32], [-4.626, -5.623, 9.32], [-1.652, -4.218, 9.32], [-5.948, -2.812, 9.32], [-3.304, -8.435, 9.32], [-7.6, -7.029, 9.32], [0.0, 0.0, 7.192], [-7.93, -14.058, 7.192], [-4.956, -12.653, 7.192], [-1.652, -4.218, 7.192], [-5.948, -2.812, 7.192], [-2.974, -1.406, 7.192], [-3.304, -8.435, 7.192], [-7.6, -7.029, 7.192], [-4.626, -5.623, 7.192], [-9.252, -11.247, 7.192], [-6.278, -9.841, 7.192], [-7.104, -11.95, 7.0], [-4.13, -10.544, 7.0], [-8.426, -9.138, 7.0], [-5.122, -0.703, 7.0], [-5.782, -14.762, 7.0], [-10.078, -13.356, 7.0], [-6.774, -4.92, 7.0], [-3.8, -3.515, 7.0], [-0.826, -2.109, 7.0], [-5.452, -7.732, 7.0], [-2.478, -6.326, 7.0]]}, "structure_after_dft": {"cell_A": [[-7.269, 0.0, 0.0], [-3.635, -15.464, 0.0], [0.0, 0.0, 31.884]], "symbols": ["Zr", "Zr", "S", "S", "S", "S", "S", "S", "Zr", "Zr", "S", "S", "S", "S", "S", "S", "Zr", "Zr", "S", "S", "S", "S", "S", "S", "Zr", "Zr", "S", "S", "S", "S", "S", "S", "Zr", "Zr", "S", "S", "S", "S", "S", "S", "Zr", "Zr", "S", "S", "S", "S", "S", "S", "Hf", "Hf", "Hf", "Hf", "Hf", "Hf", "Hf", "Hf", "Hf", "Hf", "Hf", "N", "N", "N", "N", "N", "N", "N", "N", "N", "N", "N", "Hf", "Hf", "Hf", "Hf", "Hf", "Hf", "Hf", "Hf", "Hf", "Hf", "Hf", "N", "N", "N", "N", "N", "N", "N", "N", "N", "N", "N", "Hf", "Hf", "Hf", "Hf", "Hf", "Hf", "Hf", "Hf", "Hf", "Hf", "Hf", "N", "N", "N", "N", "N", "N", "N", "N", "N", "N", "N", "Hf", "Hf", "Hf", "Hf", "Hf", "Hf", "Hf", "Hf", "Hf", "Hf", "Hf", "N", "N", "N", "N", "N", "N", "N", "N", "N", "N", "N", "Hf", "Hf", "Hf", "Hf", "Hf", "Hf", "Hf", "Hf", "Hf", "Hf", "Hf", "N", "N", "N", "N", "N", "N", "N", "N", "N", "N", "N"], "positions_A": [[-13.69, -11.077, 23.098], [-11.821, -8.506, 20.188], [-13.612, -9.651, 18.791], [-11.877, -10.022, 24.664], [-15.187, -6.817, 18.528], [-11.803, -6.993, 24.659], [-13.62, -8.502, 22.085], [-11.825, -5.876, 21.24], [-13.624, -5.933, 23.106], [-11.754, -3.219, 20.394], [-13.368, -4.284, 18.765], [-11.794, -4.922, 24.682], [-13.6, -1.773, 18.913], [-11.877, -1.834, 24.822], [-13.589, -3.333, 22.26], [-11.885, -0.782, 21.411], [-10.067, -11.087, 23.09], [-8.17, -8.48, 20.246], [-9.966, -9.66, 18.702], [-8.25, -10.025, 24.656], [-11.405, -6.868, 18.39], [-8.18, -7.007, 24.644], [-10.017, -8.505, 22.077], [-8.164, -5.856, 21.287], [-9.991, -5.934, 23.086], [-8.059, -3.212, 20.358], [-9.752, -4.246, 18.76], [-8.171, -4.939, 24.706], [-9.998, -2.025, 18.826], [-8.247, -1.841, 24.814], [-9.938, -3.342, 22.232], [-8.252, -0.803, 21.387], [-10.063, -0.806, 23.25], [-8.39, 1.67, 20.405], [-10.334, 0.528, 18.927], [-8.256, 0.236, 24.814], [-8.228, 3.1, 18.52], [-8.246, 3.373, 24.693], [-10.136, 1.779, 22.279], [-8.244, 4.319, 21.28], [-6.427, -0.804, 23.257], [-4.712, 1.733, 20.472], [-6.622, 0.404, 18.816], [-4.614, 0.243, 24.813], [-4.733, 3.082, 18.436], [-4.614, 3.369, 24.68], [-6.524, 1.753, 22.258], [-4.609, 4.319, 21.251], [-5.993, -2.847, 16.522], [-2.975, -1.404, 16.155], [0.057, 0.009, 16.159], [-7.611, -7.025, 16.179], [-4.651, -5.634, 16.235], [-1.678, -4.218, 16.146], [-9.297, -11.224, 16.442], [-6.264, -9.836, 16.262], [-3.296, -8.395, 16.545], [-7.875, -14.016, 16.593], [-4.942, -12.673, 16.166], [-5.763, -14.748, 16.082], [-10.032, -13.358, 16.025], [-7.054, -11.936, 16.018], [-3.878, -3.524, 16.096], [-0.802, -2.119, 16.13], [-5.084, -0.692, 16.124], [-5.506, -7.779, 16.014], [-2.486, -6.316, 16.003], [-6.798, -4.925, 16.041], [-4.123, -10.49, 16.05], [-8.426, -9.157, 16.053], [-0.826, -2.109, 13.879], [-5.122, -0.703, 13.879], [-5.782, -14.762, 13.879], [-2.478, -6.326, 13.879], [-6.774, -4.92, 13.879], [-3.8, -3.515, 13.879], [-4.13, -10.544, 13.879], [-8.426, -9.138, 13.879], [-5.452, -7.732, 13.879], [-10.078, -13.356, 13.879], [-7.104, -11.95, 13.879], [-7.93, -14.058, 13.92], [-4.956, -12.653, 13.92], [-9.252, -11.247, 13.92], [-5.948, -2.812, 13.92], [-2.974, -1.406, 13.92], [0.0, 0.0, 13.92], [-7.6, -7.029, 13.92], [-4.626, -5.623, 13.92], [-1.652, -4.218, 13.92], [-6.278, -9.841, 13.92], [-3.304, -8.435, 13.92], [-2.974, -1.406, 11.6], [0.0, 0.0, 11.6], [-7.93, -14.058, 11.6], [-4.626, -5.623, 11.6], [-1.652, -4.218, 11.6], [-5.948, -2.812, 11.6], [-6.278, -9.841, 11.6], [-3.304, -8.435, 11.6], [-7.6, -7.029, 11.6], [-4.956, -12.653, 11.6], [-9.252, -11.247, 11.6], [-10.078, -13.356, 11.64], [-7.104, -11.95, 11.64], [-4.13, -10.544, 11.64], [-0.826, -2.109, 11.64], [-5.122, -0.703, 11.64], [-5.782, -14.762, 11.64], [-2.478, -6.326, 11.64], [-6.774, -4.92, 11.64], [-3.8, -3.515, 11.64], [-8.426, -9.138, 11.64], [-5.452, -7.732, 11.64], [-5.122, -0.703, 9.393], [-5.782, -14.762, 9.393], [-10.078, -13.356, 9.393], [-6.774, -4.92, 9.393], [-3.8, -3.515, 9.393], [-0.826, -2.109, 9.393], [-8.426, -9.138, 9.393], [-5.452, -7.732, 9.393], [-2.478, -6.326, 9.393], [-7.104, -11.95, 9.393], [-4.13, -10.544, 9.393], [-4.956, -12.653, 9.347], [-9.252, -11.247, 9.347], [-6.278, -9.841, 9.347], [-2.974, -1.406, 9.347], [-3.635, -15.464, 9.347], [-7.93, -14.058, 9.347], [-4.626, -5.623, 9.347], [-1.652, -4.218, 9.347], [-5.948, -2.812, 9.347], [-3.304, -8.435, 9.347], [-7.6, -7.029, 9.347], [0.0, 0.0, 7.221], [-7.93, -14.058, 7.221], [-4.956, -12.653, 7.221], [-1.652, -4.218, 7.221], [-5.948, -2.812, 7.221], [-2.974, -1.406, 7.221], [-3.304, -8.435, 7.221], [-7.6, -7.029, 7.221], [-4.626, -5.623, 7.221], [-9.252, -11.247, 7.221], [-6.278, -9.841, 7.221], [-7.104, -11.95, 7.051], [-4.13, -10.544, 7.051], [-8.426, -9.138, 7.051], [-5.122, -0.703, 7.051], [-5.782, -14.762, 7.051], [-10.078, -13.356, 7.051], [-6.774, -4.92, 7.051], [-3.8, -3.515, 7.051], [-0.826, -2.109, 7.051], [-5.452, -7.732, 7.051], [-2.478, -6.326, 7.051]]}}], "notes_on_the_results": {"notes": ["in the first cell, the atoms of the sheet's lowest plane lie from 2.23 to 2.77 Å over the contact's top plane, and the barriers are means over places that differ by up to 0.25 eV", "in the second cell, the atoms of the sheet's lowest plane lie from 2.21 to 2.74 Å over the contact's top plane, and the barriers are means over places that differ by up to 0.20 eV", "in the slab's own method the sheet's conduction edge lies at −0.14 eV from the Fermi level, so with 0.1 eV of smearing electrons enter that band and hold the Fermi level there; the electron barrier uses HSE06's edge with its spin–orbit shift, which lies at +0.21 eV from that one", "a bond in the sheet has changed by over 10%, so the barriers only say where the free sheet's edges would lie"]}, "run_times": ["starting structure from the learned potential PET-MAD, 2 runs (136 to 158 atoms): 151 to 230 s each on 16 vCPUs (AMD EPYC, Intel Xeon).", "r²SCAN+rVV10 relaxation in our DFT code, 2 runs (136 to 158 atoms): 5,040 to 5,418 s each on 60 vCPUs (AMD EPYC, Intel Xeon).", "r²SCAN+rVV10 single point in our DFT code, 2 runs (136 to 158 atoms): 296 to 316 s each on 60 vCPUs (AMD EPYC).", "r²SCAN+rVV10 single points on the whole and its two parts in our DFT code, 2 runs (136 to 158 atoms): 528 to 802 s each on 60 vCPUs (AMD EPYC)."]}